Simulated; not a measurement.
{"formula": "SrGa2O4", "space_group": "Ama2", "property": "phonon spectrum", "method": {"name": "harmonic phonons by finite displacements in r²SCAN", "program": "Our DFT code for the forces and phonopy 4.13 for the interpolation, with our own scripts for the force constants and sums", "known_error": "In our tests of r²SCAN, 11 of 136 crystals with a measured structure had an imaginary mode, and in 7 crystals whose lowest mode was at 20i to 73i cm⁻¹, VASP's lay within 9 cm⁻¹ of it."}, "notes": ["The force constants are from frozen waves at 6 distinct wavevectors, on a superlattice that is at least 10 Å across.", "The LO–TO splitting is from Born charges and ε∞ found by perturbation theory in our DFT code with r²SCAN.", "The optical frequencies at Γ are without the shift of the longitudinal modes.", "The zone's boundary is listed only where a wave doubles the cell.", "The dispersion's lines are in the reciprocal axes of the conventional cell, and run from Γ up to the wave that doubles the primitive cell. A point with * is interpolated, which is least sure for the lowest branches, and can make a real mode imaginary. At ζ = 0 the longitudinal modes have their shift for that direction.", "A negative frequency is an imaginary one.", "Wavevectors q are in the reciprocal axes of the conventional cell. After ≡ comes the shortest equivalent one.", "The remaining notes are on the crystal's structure and ground state.", "The gap in r²SCAN is typically 20 to 30% too narrow, by our tests."], "caution": "Some of these results are doubtful; see the notes after them.", "values": {"has_imaginary_modes": true, "most_imaginary_frequency_cm-1": -49, "most_imaginary_at": "Γ", "highest_frequency_cm-1": 802, "optical_frequencies_at_gamma_cm-1": [-49, 72, 104, 107, 118, 127, 136, 136, 142, 173, 179, 185, 205, 225, 227, 251, 256, 265, 269, 276, 286, 298, 336, 413, 438, 445, 453, 512, 531, 537, 572, 663, 669, 678, 684, 696, 752, 778, 787], "highest_longitudinal_frequency_at_gamma_cm-1": 793, "frequencies_at_zone_boundary_cm-1": {"q = (1/2, 0, 0)": [20, 20, 56, 56, 94, 94, 105, 105, 127, 127, 139, 139, 168, 168, 194, 194, 244, 244, 249, 249, 270, 270, 292, 292, 337, 337, 426, 426, 450, 450, 521, 521, 570, 570, 674, 674, 682, 682, 748, 748, 790, 790], "q = (0, 0, 1) ≡ (0, 1, 0)": [43, 45, 86, 99, 100, 112, 114, 126, 134, 137, 138, 141, 168, 180, 184, 187, 198, 225, 245, 250, 258, 259, 263, 302, 341, 348, 404, 446, 460, 468, 500, 528, 558, 605, 663, 670, 672, 691, 722, 769, 774, 802], "q = (1/2, 1/2, 1/2)": [52, 68, 87, 88, 90, 110, 115, 118, 120, 122, 149, 149, 160, 174, 181, 183, 203, 211, 223, 247, 256, 267, 294, 314, 314, 343, 418, 430, 447, 461, 539, 540, 574, 582, 663, 669, 677, 687, 742, 746, 788, 789], "q = (1/2, 0, 1) ≡ (1/2, 1, 0)": [55, 55, 77, 77, 107, 107, 117, 117, 134, 134, 144, 144, 169, 169, 198, 198, 215, 215, 228, 228, 254, 254, 294, 294, 347, 347, 423, 423, 464, 464, 515, 515, 582, 582, 667, 667, 679, 679, 739, 739, 796, 796], "q = (0, 1/2, 1/2)": [61, 65, 89, 94, 101, 106, 110, 116, 120, 120, 130, 143, 157, 166, 188, 189, 209, 219, 235, 242, 264, 265, 278, 306, 316, 347, 420, 434, 448, 461, 531, 548, 558, 595, 660, 668, 676, 693, 727, 766, 778, 790]}, "dispersion_cm-1": {"(ζ, 0, 0)": {"ζ = 0": [-14, 0, 0, 0, 72, 104, 107, 118, 127, 136, 142, 156, 173, 179, 185, 205, 225, 227, 251, 256, 269, 276, 286, 298, 336, 341, 413, 438, 445, 453, 512, 531, 567, 572, 669, 678, 680, 684, 744, 752, 787, 793], "ζ = 1/6*": [-18, 17, 25, 34, 73, 94, 117, 118, 124, 134, 140, 154, 169, 180, 183, 203, 229, 231, 250, 259, 265, 275, 287, 298, 336, 340, 415, 436, 446, 453, 513, 530, 568, 572, 670, 677, 681, 683, 744, 752, 788, 792], "ζ = 1/4*": [-16, 22, 33, 51, 72, 91, 117, 120, 122, 132, 138, 152, 167, 175, 185, 202, 233, 235, 249, 262, 262, 275, 288, 297, 336, 339, 417, 434, 447, 452, 514, 528, 568, 571, 670, 677, 681, 683, 745, 751, 788, 792], "ζ = 1/2": [20, 20, 56, 56, 94, 94, 105, 105, 127, 127, 139, 139, 168, 168, 194, 194, 244, 244, 249, 249, 270, 270, 292, 292, 337, 337, 426, 426, 450, 450, 521, 521, 570, 570, 674, 674, 682, 682, 748, 748, 790, 790]}, "(0, ζ, 0)": {"ζ = 0": [-49, 0, 0, 0, 73, 104, 107, 118, 127, 136, 136, 160, 173, 185, 185, 205, 225, 227, 251, 257, 265, 269, 276, 286, 332, 358, 413, 445, 449, 453, 512, 531, 537, 607, 663, 669, 678, 696, 722, 778, 783, 787], "ζ = 1/2*": [37, 45, 79, 87, 98, 103, 115, 121, 133, 135, 139, 141, 151, 173, 190, 199, 221, 222, 242, 246, 262, 267, 273, 291, 342, 348, 408, 446, 451, 466, 507, 529, 549, 605, 662, 671, 674, 693, 722, 771, 779, 797], "ζ = 1": [43, 45, 86, 99, 100, 112, 114, 126, 134, 137, 138, 141, 168, 180, 184, 187, 198, 225, 245, 250, 258, 259, 263, 302, 341, 348, 404, 446, 460, 468, 500, 528, 558, 605, 663, 670, 672, 691, 722, 769, 774, 802]}, "(0, 0, ζ)": {"ζ = 0": [-49, 0, 0, 0, 72, 104, 107, 122, 127, 136, 142, 149, 173, 179, 188, 205, 225, 240, 251, 256, 265, 269, 276, 286, 298, 336, 423, 438, 445, 477, 512, 537, 571, 572, 663, 669, 684, 696, 752, 752, 778, 787], "ζ = 1/2*": [52, 60, 79, 86, 92, 94, 106, 111, 117, 131, 137, 154, 156, 166, 174, 188, 227, 232, 234, 237, 266, 267, 277, 296, 323, 342, 420, 432, 450, 462, 527, 551, 556, 598, 661, 667, 677, 693, 734, 760, 778, 789], "ζ = 1": [43, 45, 86, 99, 100, 112, 114, 126, 134, 137, 138, 141, 168, 180, 184, 187, 198, 225, 245, 250, 258, 259, 263, 302, 341, 348, 404, 446, 460, 468, 500, 528, 558, 605, 663, 670, 672, 691, 722, 769, 774, 802]}}, "density_of_states": {"bin_width_cm-1": 50, "percent_of_modes": [2, 10, 16, 10, 9, 9, 6, 0, 6, 4, 5, 4, 0, 10, 3, 6, 0], "percent_imaginary": 0.1}, "mean_frequency_cm-1": null, "zero_point_energy_meV_per_atom": null, "vibrational_entropy_J_per_K_mol_atoms": null, "isochoric_heat_capacity_J_per_K_mol_atoms": null}, "structure": {"cell": {"a": 8.59, "b": 8.982, "c": 5.317}, "sites": [["Sr", "4b", 0.25, 0.0053, 0], ["Ga", "8c", 0.0524, 0.1767, 0.4589], ["O", "4a", 0, 0, 0.3057], ["O", "4b", 0.25, 0.2195, 0.343], ["O", "8c", 0.0544, 0.1711, 0.8029]], "relaxed_in": "r²SCAN", "starting_structure": "a calculated one from the Open Quantum Materials Database"}, "ground_state": {"method": "r²SCAN", "program": "our DFT code", "energy_above_hull_meV_per_atom": 28, "magnetic_order": "none"}, "notes_on_the_results": {"notes": ["There are imaginary modes at 1 of the 6 wavevectors that were calculated. The lowest calculated mode is 49i cm⁻¹ at Γ. It has 58% of its kinetic energy on O, 31% on Ga and 11% on Sr. O moves furthest. So the crystal would distort at 0 K, unless zero-point motion prevents it. Heat can make such a structure stable, which harmonic phonons can't show.", "The sums over the modes don't count as values, since they need every mode to be real. With every imaginary mode taken as a real one of the same size, the sums over the zone give a mean frequency of 342 cm⁻¹, a zero-point energy of 63.6 meV per atom, and at 298 K an entropy of 22.7 and a heat capacity of 19.3 J/(K·mol of atoms). The lowest gap in the spectrum runs from 358 to 404 cm⁻¹.", "The remaining notes are on the crystal's structure and ground state.", "The crystal lies 28 meV per atom above another structure of this formula, one from the Materials Project in space group P2_1/c."]}, "run_times": {"this_property": ["Our DFT code, r²SCAN single point (14 atoms, 128 k-points): 23 s on 4 vCPUs (AMD EPYC).", "Our DFT code, r²SCAN single point, 102 runs: from 7 s (14 atoms, 128 k-points) to 25 s (28 atoms, 64 k-points) on 16 vCPUs (AMD EPYC), summing to 30 min.", "Our DFT code, r²SCAN DFPT permittivity and Born charges with their ground state (14 atoms, 48 k-points, further k-points of its own for the field's response): 14 s on 16 vCPUs (AMD EPYC).", "phonopy, phonon spectrum and thermal properties from given force constants (14 atoms): 3 s on 4 vCPUs (AMD EPYC).", "phonopy, phonon density of states from given force constants (14 atoms): 2 s on 4 vCPUs (AMD EPYC).", "phonopy, phonon dispersion from given force constants (14 atoms): 2 s on 4 vCPUs (AMD EPYC).", "Together these used 8.0 vCPU-hours."]}}